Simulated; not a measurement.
{"material": "amorphous Hf₀.₇Si₀.₃O₂ on InGaSb₂", "family": "amorphous insulators on silicon, germanium and other cubic channels", "design": {"channel": "InGaSb2", "host": "Hf", "guest": "Si", "share": 0.3, "nitrogen": 0}, "what": "one periodic stack of amorphous Hf₀.₇Si₀.₃O₂ and InGaSb₂(001), with two interfaces", "formula": "Ga24Hf40In24O126Sb40Si17", "method": "A stack is periodic, with two abrupt interfaces on InGaSb₂(001), and has no native oxide, interlayer, hydrogen or fixed charge. Both of the channel's faces end in Ga and In. The insulator has just enough extra anions to take the electrons of the faces' cut bonds. The channel is an unstrained, ordered cell of eight atoms, and not a random alloy. The insulator was melted and quenched between the faces by the learned potential PET-MAD, with every mass set to 25 u, under restraints that keep the channel whole, its back bonds free of anions, the anions apart and the film unpolarised. Then r²SCAN relaxed it for up to about eight steps at one k-point, with the channel's inner planes held, and lined up the two sides by the potentials at their atoms. The insulator's edges are medians over 6 cells of the glass alone, which PET-MAD quenched and r²SCAN relaxed. They are from PBE0 with 1/ε∞ of exact exchange, in one snapshot of PET-MAD's zero-point and 300 K vibrations. The channel's edges are HSE06's at r²SCAN's lattice, with the valence edge raised as spin–orbit coupling raises r²SCAN's. The code is our DFT code, but for the channel's lattice and spin–orbit shift and the glass's ε∞, which are VASP's.", "check_against_measurements": {"summary": "This method failed its check, against internal photoemission from one group on 12 channels and photoemission from seven groups on silicon. Between channels, a change in the insulator's conduction edge over the channel's valence edge was 0.68 eV off (root mean square), where 0.5 was allowed and predicting no change gives 0.70. A change of insulator was 0.69 eV off for electrons, against 0.64, and 0.87 for holes, against 0.92. Without silica, both were about twice as far off as predicting no change. Against internal photoemission, the conduction edges of insulators other than silica lay 0.5 eV too low on silicon, on average, and 0.5 eV too high on germanium. Barriers for holes were 0.7 eV too high on average, and Al₂O₃'s and HfO₂'s on silicon 0.9 to 2.3 eV too high. Nine of the alloy channels weren't compared, SiGe among them. The channel's gap, which the barrier for electrons subtracts, is unchecked, as are the density, the permittivity and the bonds.", "properties": {}}, "caveats": ["The potential feels no long-range field, and it sets where the ions near the interface end up, and so the interface's dipole. Melting eight pairs again in r²SCAN moved their mean barriers by up to 0.7 eV, and the standard errors leave that out.", "A stack has a gap if r²SCAN gives it over 0.3 eV at its one k-point. The others are averaged in, and the mean is unsound if they are the majority.", "By our own rule, a cell is partly crystallised if its cations' strongest Bragg peak is over half a perfect crystal's. Glassy ones have 0.15 to 0.4 of it, and some lie between.", "The hybrid's gaps of these glasses can miss those of real films by about 2 eV either way. Silica's is 9.9 eV against a measured 8.9 (Afanas'ev and Stesmans, 2000)."], "caution": "Some of these results are doubtful; see the notes after them.", "this_stack": {"electron_barrier_ev": 3.79, "hole_barrier_ev": 2.992, "r2scan_gap_at_one_k_point_ev": 0.949}, "mean_of_all_stacks": {"electron_barrier_ev": 3.314, "hole_barrier_ev": 3.467, "percent_with_a_gap": 90.0}, "partly_crystallised": false, "strongest_bragg_peak_of_the_cations": 0.163, "mean_atom_of_the_channel_faces": {"bonds_to_insulator_anions": 2.25, "bonds_to_insulator_cations": 0.062, "bonds_along_the_face": 0.0, "share_with_under_four_bonds": 0.062}, "largest_force_left_ev_angstrom": 0.102, "quench_ps": 13.8, "structure_from_learned_potential": {"lattice_angstrom": [[12.697, 0.0, 0.0], [0.0, 12.697, 0.0], [0.0, 0.0, 34.788]], "sites_fractional": [["Ga", 0.9928, 0.0017, 0.4352], ["In", 0.1879, 0.195, 0.4598], ["Ga", 0.0339, 0.4766, 0.4631], ["In", 0.1901, 0.7203, 0.4641], ["Ga", 0.5537, 0.0423, 0.4646], ["In", 0.7668, 0.2718, 0.4563], ["Ga", 0.4729, 0.4715, 0.4472], ["In", 0.7926, 0.7787, 0.4358], ["Sb", 0.1297, 0.3636, 0.4098], ["Sb", 0.3869, 0.1265, 0.4224], ["Sb", 0.1269, 0.866, 0.4063], ["Sb", 0.3712, 0.6351, 0.4165], ["Sb", 0.6188, 0.3722, 0.4075], ["Sb", 0.8713, 0.1392, 0.4017], ["Sb", 0.6088, 0.8805, 0.4143], ["Sb", 0.9059, 0.6098, 0.4102], ["Ga", 0.0025, 0.2547, 0.3628], ["In", 0.2642, 0.0062, 0.3672], ["Ga", 0.9999, 0.7476, 0.3635], ["In", 0.2566, 0.5054, 0.3661], ["Ga", 0.4962, 0.246, 0.3665], ["In", 0.7429, 0.996, 0.3638], ["Ga", 0.4936, 0.7473, 0.367], ["In", 0.7538, 0.5052, 0.3651], ["Sb", 0.1164, 0.125, 0.3194], ["Sb", 0.3836, 0.375, 0.3194], ["Sb", 0.1164, 0.625, 0.3194], ["Sb", 0.3836, 0.875, 0.3194], ["Sb", 0.6164, 0.125, 0.3194], ["Sb", 0.8836, 0.375, 0.3194], ["Sb", 0.6164, 0.625, 0.3194], ["Sb", 0.8836, 0.875, 0.3194], ["Ga", 0.0, 0.0, 0.2737], ["In", 0.25, 0.25, 0.2737], ["Ga", 0.0, 0.5, 0.2737], ["In", 0.25, 0.75, 0.2737], ["Ga", 0.5, 0.0, 0.2737], ["In", 0.75, 0.25, 0.2737], ["Ga", 0.5, 0.5, 0.2737], ["In", 0.75, 0.75, 0.2737], ["Sb", 0.1164, 0.375, 0.2281], ["Sb", 0.3836, 0.125, 0.2281], ["Sb", 0.1164, 0.875, 0.2281], ["Sb", 0.3836, 0.625, 0.2281], ["Sb", 0.6164, 0.375, 0.2281], ["Sb", 0.8836, 0.125, 0.2281], ["Sb", 0.6164, 0.875, 0.2281], ["Sb", 0.8836, 0.625, 0.2281], ["Ga", 0.0, 0.25, 0.1825], ["In", 0.25, 0.0, 0.1825], ["Ga", 0.0, 0.75, 0.1825], ["In", 0.25, 0.5, 0.1825], ["Ga", 0.5, 0.25, 0.1825], ["In", 0.75, 0.0, 0.1825], ["Ga", 0.5, 0.75, 0.1825], ["In", 0.75, 0.5, 0.1825], ["Sb", 0.1164, 0.125, 0.1369], ["Sb", 0.3836, 0.375, 0.1369], ["Sb", 0.1164, 0.625, 0.1369], ["Sb", 0.3836, 0.875, 0.1369], ["Sb", 0.6164, 0.125, 0.1369], ["Sb", 0.8836, 0.375, 0.1369], ["Sb", 0.6164, 0.625, 0.1369], ["Sb", 0.8836, 0.875, 0.1369], ["Ga", 0.9966, 0.0018, 0.0916], ["In", 0.2569, 0.2446, 0.0937], ["Ga", 0.9995, 0.495, 0.092], ["In", 0.2496, 0.7504, 0.0924], ["Ga", 0.5087, 0.0012, 0.0898], ["In", 0.7445, 0.2567, 0.0875], ["Ga", 0.4951, 0.5131, 0.0878], ["In", 0.7508, 0.7478, 0.0882], ["Sb", 0.1368, 0.3865, 0.0524], ["Sb", 0.4072, 0.1497, 0.0471], ["Sb", 0.1198, 0.8801, 0.0485], ["Sb", 0.3694, 0.6393, 0.04], ["Sb", 0.6188, 0.401, 0.0392], ["Sb", 0.8897, 0.1281, 0.0442], ["Sb", 0.6241, 0.8837, 0.0412], ["Sb", 0.8928, 0.6202, 0.0433], ["Ga", 0.0578, 0.2285, 0.0135], ["In", 0.2641, 0.0167, 0.0145], ["Ga", 0.0195, 0.7463, 0.0026], ["In", 0.2112, 0.5276, 0.993], ["Ga", 0.4484, 0.3289, 0.002], ["In", 0.7421, 0.0306, 0.9942], ["Ga", 0.4616, 0.801, 0.0009], ["In", 0.773, 0.5097, 0.9861], ["O", 0.8876, 0.0096, 0.5157], ["O", 0.0595, 0.4301, 0.5146], ["O", 0.8211, 0.0057, 0.7798], ["O", 0.5404, 0.4936, 0.495], ["O", 0.1192, 0.0364, 0.8872], ["O", 0.1995, 0.8938, 0.7431], ["O", 0.0546, 0.0919, 0.4708], ["O", 0.0828, 0.8144, 0.9134], ["Hf", 0.829, 0.7962, 0.6845], ["O", 0.843, 0.8201, 0.8131], ["O", 0.3968, 0.1653, 0.5306], ["O", 0.2031, 0.0095, 0.5396], ["O", 0.3434, 0.1369, 0.8534], ["Hf", 0.9306, 0.9041, 0.932], ["Hf", 0.166, 0.8632, 0.5561], ["O", 0.7048, 0.249, 0.9233], ["O", 0.2657, 0.5441, 0.6896], ["O", 0.9869, 0.9109, 0.7606], ["O", 0.4855, 0.7439, 0.9538], ["O", 0.3504, 0.5679, 0.5369], ["O", 0.3974, 0.7149, 0.8053], ["O", 0.044, 0.0952, 0.8185], ["O", 0.0765, 0.7188, 0.577], ["Hf", 0.5375, 0.9342, 0.7613], ["Hf", 0.101, 0.0691, 0.6155], ["O", 0.441, 0.0099, 0.8087], ["O", 0.679, 0.6608, 0.8424], ["O", 0.7519, 0.429, 0.706], ["O", 0.5727, 0.2622, 0.7006], ["Hf", 0.5584, 0.1812, 0.9363], ["O", 0.8593, 0.2524, 0.8802], ["Hf", 0.9902, 0.1443, 0.5248], ["Si", 0.7993, 0.8361, 0.5705], ["O", 0.7013, 0.7551, 0.5793], ["Si", 0.3538, 0.6337, 0.6946], ["Hf", 0.1354, 0.6592, 0.9166], ["O", 0.4312, 0.0861, 0.9331], ["Si", 0.7093, 0.0033, 0.6847], ["Hf", 0.7365, 0.0788, 0.5219], ["Si", 0.6155, 0.4311, 0.5255], ["O", 0.1206, 0.5651, 0.7602], ["O", 0.0631, 0.4703, 0.8267], ["Hf", 0.6258, 0.4644, 0.8069], ["Hf", 0.9767, 0.0162, 0.708], ["O", 0.2499, 0.5426, 0.9277], ["O", 0.663, 0.436, 0.8647], ["O", 0.9008, 0.5361, 0.546], ["Hf", 0.5532, 0.7034, 0.8061], ["O", 0.3069, 0.8269, 0.585], ["Hf", 0.536, 0.1637, 0.6606], ["O", 0.2531, 0.9489, 0.8273], ["O", 0.7226, 0.3772, 0.5099], ["O", 0.492, 0.8083, 0.5329], ["Hf", 0.1252, 0.976, 0.7822], ["Hf", 0.2612, 0.146, 0.5563], ["O", 0.5059, 0.554, 0.8342], ["O", 0.122, 0.6736, 0.9748], ["O", 0.0414, 0.0897, 0.6653], ["O", 0.0456, 0.3865, 0.8999], ["O", 0.8796, 0.4088, 0.9479], ["O", 0.8897, 0.8396, 0.6011], ["O", 0.9061, 0.8869, 0.459], ["Si", 0.5268, 0.7801, 0.9126], ["O", 0.0224, 0.2586, 0.9584], ["O", 0.8264, 0.0386, 0.699], ["Si", 0.0076, 0.384, 0.9447], ["Si", 0.2996, 0.8577, 0.7181], ["O", 0.4938, 0.2392, 0.6139], ["O", 0.0695, 0.4633, 0.9711], ["O", 0.1515, 0.2175, 0.595], ["Si", 0.0069, 0.474, 0.8678], ["O", 0.7065, 0.5163, 0.9307], ["O", 0.2561, 0.5318, 0.8186], ["O", 0.4868, 0.0284, 0.5863], ["O", 0.2685, 0.0617, 0.6082], ["O", 0.9013, 0.4018, 0.4685], ["O", 0.8016, 0.0168, 0.9381], ["O", 0.6248, 0.0534, 0.7971], ["O", 0.7163, 0.8862, 0.6651], ["O", 0.563, 0.3674, 0.7724], ["O", 0.1652, 0.1391, 0.992], ["Hf", 0.6052, 0.5795, 0.8888], ["Si", 0.9272, 0.8893, 0.5061], ["O", 0.7622, 0.5263, 0.6275], ["O", 0.2496, 0.7641, 0.5172], ["O", 0.8123, 0.8289, 0.7393], ["Hf", 0.5673, 0.9078, 0.5657], ["O", 0.7605, 0.3897, 0.7916], ["O", 0.239, 0.7206, 0.8748], ["O", 0.1075, 0.9076, 0.6094], ["O", 0.9895, 0.4999, 0.687], ["O", 0.4997, 0.9082, 0.9061], ["O", 0.0604, 0.9066, 0.8371], ["O", 0.5825, 0.0067, 0.5165], ["Hf", 0.8835, 0.3919, 0.5248], ["Hf", 0.5676, 0.9974, 0.849], ["O", 0.6235, 0.589, 0.7702], ["O", 0.1098, 0.49, 0.5839], ["O", 0.4797, 0.3121, 0.9489], ["O", 0.5835, 0.8563, 0.8188], ["Si", 0.271, 0.2352, 0.8712], ["O", 0.9172, 0.8182, 0.9776], ["Hf", 0.7768, 0.1116, 0.8887], ["O", 0.248, 0.1047, 0.785], ["O", 0.2899, 0.8909, 0.6732], ["O", 0.2302, 0.2064, 0.914], ["Si", 0.1569, 0.4836, 0.7939], ["Hf", 0.7561, 0.8036, 0.86], ["O", 0.3819, 0.6918, 0.6535], ["O", 0.4956, 0.6562, 0.5917], ["O", 0.5271, 0.345, 0.5414], ["O", 0.342, 0.3406, 0.8782], ["O", 0.607, 0.1167, 0.8838], ["O", 0.4982, 0.8464, 0.6203], ["Hf", 0.3646, 0.4244, 0.9252], ["O", 0.4042, 0.9132, 0.7365], ["Si", 0.4018, 0.9651, 0.9338], ["O", 0.6664, 0.0851, 0.6528], ["O", 0.3896, 0.9229, 0.9788], ["O", 0.3353, 0.4082, 0.9837], ["O", 0.6145, 0.1245, 0.9825], ["Hf", 0.6757, 0.3207, 0.7361], ["O", 0.3613, 0.4003, 0.4705], ["O", 0.6746, 0.1261, 0.4699], ["O", 0.4653, 0.5894, 0.7103], ["Hf", 0.1087, 0.1314, 0.9375], ["Hf", 0.368, 0.9559, 0.6309], ["Si", 0.7418, 0.1009, 0.7875], ["Hf", 0.86, 0.3043, 0.8222], ["Hf", 0.3853, 0.4224, 0.5251], ["Hf", 0.3525, 0.6255, 0.8458], ["O", 0.9698, 0.2885, 0.5554], ["O", 0.8829, 0.4408, 0.8597], ["O", 0.8469, 0.2044, 0.5063], ["O", 0.8444, 0.8086, 0.5265], ["Hf", 0.6049, 0.6532, 0.7177], ["O", 0.7456, 0.1902, 0.7552], ["O", 0.1072, 0.7014, 0.6709], ["Hf", 0.1884, 0.8791, 0.8765], ["Hf", 0.3766, 0.7193, 0.5508], ["O", 0.1766, 0.2517, 0.8412], ["Hf", 0.1223, 0.2252, 0.7885], ["O", 0.474, 0.5199, 0.9106], ["O", 0.7774, 0.16, 0.8274], ["O", 0.2797, 0.3379, 0.5524], ["O", 0.0738, 0.0954, 0.7462], ["O", 0.3098, 0.7292, 0.7214], ["O", 0.0277, 0.0103, 0.9547], ["Si", 0.4884, 0.7216, 0.632], ["Si", 0.3234, 0.0547, 0.8181], ["O", 0.7274, 0.9448, 0.5631], ["Si", 0.026, 0.0222, 0.8549], ["O", 0.0238, 0.5865, 0.8888], ["O", 0.9966, 0.0764, 0.5743], ["O", 0.8673, 0.8005, 0.8954], ["O", 0.8997, 0.6835, 0.6522], ["O", 0.7149, 0.959, 0.865], ["Si", 0.8662, 0.8863, 0.7752], ["Hf", 0.8393, 0.5334, 0.6766], ["O", 0.6774, 0.1731, 0.5585], ["Hf", 0.0475, 0.5853, 0.5463], ["O", 0.4767, 0.7101, 0.878], ["O", 0.2952, 0.9331, 0.9126], ["O", 0.9758, 0.2796, 0.7901], ["O", 0.0808, 0.6107, 0.4862], ["O", 0.6494, 0.7474, 0.9077], ["Hf", 0.0238, 0.7765, 0.6314], ["Hf", 0.5226, 0.181, 0.5642], ["O", 0.0466, 0.8643, 0.5154], ["O", 0.1449, 0.2136, 0.5189], ["O", 0.9172, 0.0283, 0.8781], ["O", 0.4309, 0.0554, 0.6669], ["O", 0.1756, 0.3683, 0.7746], ["Hf", 0.1231, 0.348, 0.5623], ["O", 0.5941, 0.677, 0.6537], ["O", 0.6251, 0.9966, 0.7206], ["Hf", 0.1171, 0.576, 0.703], ["O", 0.9678, 0.8759, 0.6776], ["Hf", 0.6629, 0.6126, 0.6], ["Hf", 0.7733, 0.3794, 0.9037], ["O", 0.6462, 0.5134, 0.5584], ["O", 0.5712, 0.7775, 0.7498], ["O", 0.7583, 0.652, 0.7029]]}, "structure_after_r2scan": {"lattice_angstrom": [[12.697, 0.0, 0.0], [0.0, 12.697, 0.0], [0.0, 0.0, 34.788]], "sites_fractional": [["Ga", 0.9917, 0.9937, 0.4362], ["In", 0.1876, 0.1867, 0.46], ["Ga", 0.0334, 0.4678, 0.4642], ["In", 0.1811, 0.7168, 0.4654], ["Ga", 0.5546, 0.0314, 0.4653], ["In", 0.7664, 0.2602, 0.4573], ["Ga", 0.4717, 0.4675, 0.4476], ["In", 0.7878, 0.7685, 0.438], ["Sb", 0.1299, 0.357, 0.4108], ["Sb", 0.3866, 0.1222, 0.4238], ["Sb", 0.1241, 0.8599, 0.4062], ["Sb", 0.3696, 0.6329, 0.4184], ["Sb", 0.618, 0.3658, 0.409], ["Sb", 0.8738, 0.1334, 0.4024], ["Sb", 0.6089, 0.8744, 0.4141], ["Sb", 0.9038, 0.6053, 0.4101], ["Ga", 0.0021, 0.2536, 0.3629], ["In", 0.2631, 0.0039, 0.3681], ["Ga", 0.9959, 0.7444, 0.363], ["In", 0.2556, 0.5026, 0.3671], ["Ga", 0.4947, 0.244, 0.3667], ["In", 0.7413, 0.9939, 0.3641], ["Ga", 0.4903, 0.7435, 0.3669], ["In", 0.7496, 0.5006, 0.3656], ["Sb", 0.1164, 0.125, 0.3194], ["Sb", 0.3836, 0.375, 0.3194], ["Sb", 0.1164, 0.625, 0.3194], ["Sb", 0.3836, 0.875, 0.3194], ["Sb", 0.6164, 0.125, 0.3194], ["Sb", 0.8836, 0.375, 0.3194], ["Sb", 0.6164, 0.625, 0.3194], ["Sb", 0.8836, 0.875, 0.3194], ["Ga", 0.0, 0.0, 0.2737], ["In", 0.25, 0.25, 0.2737], ["Ga", 0.0, 0.5, 0.2737], ["In", 0.25, 0.75, 0.2737], ["Ga", 0.5, 0.0, 0.2737], ["In", 0.75, 0.25, 0.2737], ["Ga", 0.5, 0.5, 0.2737], ["In", 0.75, 0.75, 0.2737], ["Sb", 0.1164, 0.375, 0.2281], ["Sb", 0.3836, 0.125, 0.2281], ["Sb", 0.1164, 0.875, 0.2281], ["Sb", 0.3836, 0.625, 0.2281], ["Sb", 0.6164, 0.375, 0.2281], ["Sb", 0.8836, 0.125, 0.2281], ["Sb", 0.6164, 0.875, 0.2281], ["Sb", 0.8836, 0.625, 0.2281], ["Ga", 0.0, 0.25, 0.1825], ["In", 0.25, 0.0, 0.1825], ["Ga", 0.0, 0.75, 0.1825], ["In", 0.25, 0.5, 0.1825], ["Ga", 0.5, 0.25, 0.1825], ["In", 0.75, 0.0, 0.1825], ["Ga", 0.5, 0.75, 0.1825], ["In", 0.75, 0.5, 0.1825], ["Sb", 0.1164, 0.125, 0.1369], ["Sb", 0.3836, 0.375, 0.1369], ["Sb", 0.1164, 0.625, 0.1369], ["Sb", 0.3836, 0.875, 0.1369], ["Sb", 0.6164, 0.125, 0.1369], ["Sb", 0.8836, 0.375, 0.1369], ["Sb", 0.6164, 0.625, 0.1369], ["Sb", 0.8836, 0.875, 0.1369], ["Ga", 0.9958, 0.0019, 0.0919], ["In", 0.2581, 0.2436, 0.0937], ["Ga", 0.9989, 0.495, 0.0925], ["In", 0.2495, 0.7506, 0.0922], ["Ga", 0.5096, 0.9993, 0.0903], ["In", 0.7451, 0.2556, 0.0877], ["Ga", 0.4953, 0.5126, 0.088], ["In", 0.7503, 0.7471, 0.0881], ["Sb", 0.1328, 0.383, 0.0523], ["Sb", 0.4059, 0.145, 0.0463], ["Sb", 0.1165, 0.8782, 0.0485], ["Sb", 0.3656, 0.6326, 0.0402], ["Sb", 0.6158, 0.3967, 0.0391], ["Sb", 0.8865, 0.1247, 0.0439], ["Sb", 0.6208, 0.88, 0.0408], ["Sb", 0.89, 0.6161, 0.0432], ["Ga", 0.0539, 0.224, 0.0139], ["In", 0.261, 0.0125, 0.0143], ["Ga", 0.0174, 0.7422, 0.0032], ["In", 0.206, 0.521, 0.9928], ["Ga", 0.4439, 0.3227, 0.0025], ["In", 0.7386, 0.0258, 0.9947], ["Ga", 0.4573, 0.7939, 0.0024], ["In", 0.7684, 0.5033, 0.987], ["O", 0.8909, 0.9959, 0.5165], ["O", 0.0628, 0.4203, 0.5153], ["O", 0.8157, 0.9967, 0.7816], ["O", 0.5409, 0.4823, 0.4959], ["O", 0.1145, 0.029, 0.8881], ["O", 0.1954, 0.8884, 0.7427], ["O", 0.0564, 0.0817, 0.4716], ["O", 0.0766, 0.8078, 0.9142], ["Hf", 0.8258, 0.7856, 0.6857], ["O", 0.8401, 0.8115, 0.8142], ["O", 0.3983, 0.1457, 0.5316], ["O", 0.1895, 0.9998, 0.5426], ["O", 0.3398, 0.1251, 0.8546], ["Hf", 0.9282, 0.8973, 0.9325], ["Hf", 0.1634, 0.8486, 0.5574], ["O", 0.6993, 0.2408, 0.9241], ["O", 0.2604, 0.5314, 0.6917], ["O", 0.9835, 0.9036, 0.7618], ["O", 0.482, 0.7357, 0.9556], ["O", 0.3488, 0.5557, 0.5366], ["O", 0.3941, 0.7085, 0.8067], ["O", 0.0423, 0.089, 0.8192], ["O", 0.0755, 0.7063, 0.5783], ["Hf", 0.5343, 0.9226, 0.7619], ["Hf", 0.1015, 0.0568, 0.6156], ["O", 0.4365, 0.9993, 0.8089], ["O", 0.6736, 0.6532, 0.8437], ["O", 0.7389, 0.4249, 0.7076], ["O", 0.5646, 0.2537, 0.7025], ["Hf", 0.5528, 0.1735, 0.937], ["O", 0.8529, 0.246, 0.8808], ["Hf", 0.9922, 0.1312, 0.5262], ["Si", 0.7986, 0.8222, 0.5706], ["O", 0.6995, 0.7413, 0.579], ["Si", 0.3477, 0.6224, 0.6961], ["Hf", 0.1309, 0.6518, 0.9171], ["O", 0.4254, 0.0781, 0.9349], ["Si", 0.7087, 0.9945, 0.6861], ["Hf", 0.7386, 0.0658, 0.5227], ["Si", 0.6143, 0.4177, 0.5264], ["O", 0.1147, 0.5606, 0.762], ["O", 0.0592, 0.4643, 0.8281], ["Hf", 0.6157, 0.452, 0.8086], ["Hf", 0.9767, 0.0054, 0.7081], ["O", 0.2445, 0.5343, 0.928], ["O", 0.656, 0.428, 0.8663], ["O", 0.9006, 0.5222, 0.5473], ["Hf", 0.5501, 0.6938, 0.8067], ["O", 0.3053, 0.8136, 0.5851], ["Hf", 0.5336, 0.1548, 0.662], ["O", 0.2488, 0.9395, 0.8279], ["O", 0.7227, 0.3656, 0.511], ["O", 0.4918, 0.794, 0.533], ["Hf", 0.122, 0.9682, 0.7829], ["Hf", 0.261, 0.1336, 0.5567], ["O", 0.4997, 0.547, 0.8357], ["O", 0.1195, 0.6691, 0.9752], ["O", 0.044, 0.0776, 0.6657], ["O", 0.0375, 0.3791, 0.9004], ["O", 0.8725, 0.4024, 0.9491], ["O", 0.8876, 0.8233, 0.602], ["O", 0.9053, 0.8761, 0.4593], ["Si", 0.5215, 0.7723, 0.9143], ["O", 0.0157, 0.2536, 0.9593], ["O", 0.8262, 0.029, 0.7005], ["Si", 0.0006, 0.3784, 0.9453], ["Si", 0.2956, 0.8479, 0.7183], ["O", 0.4939, 0.227, 0.6145], ["O", 0.0626, 0.4585, 0.9713], ["O", 0.1527, 0.2049, 0.5951], ["Si", 0.9999, 0.4678, 0.8685], ["O", 0.7009, 0.5104, 0.9318], ["O", 0.2522, 0.5244, 0.8194], ["O", 0.4914, 0.0137, 0.5872], ["O", 0.2707, 0.0494, 0.6085], ["O", 0.9024, 0.3915, 0.4695], ["O", 0.7973, 0.0107, 0.9386], ["O", 0.6196, 0.0451, 0.7979], ["O", 0.7157, 0.8784, 0.6658], ["O", 0.5538, 0.3541, 0.7746], ["O", 0.1622, 0.1364, 0.9921], ["Hf", 0.5997, 0.572, 0.8903], ["Si", 0.9281, 0.8757, 0.5061], ["O", 0.7585, 0.5176, 0.629], ["O", 0.2487, 0.7539, 0.5176], ["O", 0.8097, 0.8209, 0.7402], ["Hf", 0.5689, 0.8926, 0.5657], ["O", 0.7516, 0.3807, 0.7925], ["O", 0.2333, 0.714, 0.8756], ["O", 0.1059, 0.8948, 0.6105], ["O", 0.984, 0.4887, 0.6896], ["O", 0.4937, 0.9, 0.9076], ["O", 0.0551, 0.9001, 0.838], ["O", 0.5868, 0.9893, 0.5162], ["Hf", 0.8836, 0.3788, 0.5255], ["Hf", 0.5626, 0.9898, 0.8495], ["O", 0.6179, 0.5757, 0.7716], ["O", 0.1103, 0.4777, 0.5851], ["O", 0.475, 0.3047, 0.9498], ["O", 0.5797, 0.8469, 0.8197], ["Si", 0.2687, 0.2255, 0.8716], ["O", 0.9141, 0.8126, 0.9781], ["Hf", 0.7712, 0.1042, 0.8895], ["O", 0.2448, 0.0965, 0.7859], ["O", 0.2895, 0.8802, 0.6732], ["O", 0.2251, 0.199, 0.9144], ["Si", 0.1519, 0.4775, 0.795], ["Hf", 0.7511, 0.7964, 0.8605], ["O", 0.3771, 0.6777, 0.6546], ["O", 0.4909, 0.6426, 0.5925], ["O", 0.5262, 0.3297, 0.5409], ["O", 0.3421, 0.3292, 0.8789], ["O", 0.6009, 0.1071, 0.885], ["O", 0.4964, 0.8316, 0.6211], ["Hf", 0.3597, 0.4149, 0.9258], ["O", 0.4016, 0.9002, 0.7369], ["Si", 0.396, 0.9569, 0.9349], ["O", 0.6662, 0.0798, 0.6554], ["O", 0.3845, 0.9146, 0.9799], ["O", 0.3306, 0.4016, 0.9846], ["O", 0.6094, 0.1179, 0.9832], ["Hf", 0.6672, 0.3124, 0.7377], ["O", 0.3612, 0.3921, 0.4698], ["O", 0.6745, 0.116, 0.4712], ["O", 0.4588, 0.5803, 0.7129], ["Hf", 0.1024, 0.1271, 0.9382], ["Hf", 0.3706, 0.9452, 0.6314], ["Si", 0.7366, 0.0924, 0.7883], ["Hf", 0.8536, 0.2973, 0.8228], ["Hf", 0.3856, 0.4113, 0.5244], ["Hf", 0.3479, 0.619, 0.8468], ["O", 0.9731, 0.2771, 0.5555], ["O", 0.8763, 0.4344, 0.8603], ["O", 0.8481, 0.1911, 0.5074], ["O", 0.8443, 0.7958, 0.5267], ["Hf", 0.6011, 0.6388, 0.7191], ["O", 0.7391, 0.1812, 0.7557], ["O", 0.1043, 0.6901, 0.6727], ["Hf", 0.1826, 0.8717, 0.8773], ["Hf", 0.3754, 0.707, 0.5507], ["O", 0.1761, 0.2448, 0.8411], ["Hf", 0.1187, 0.2179, 0.7888], ["O", 0.4688, 0.5107, 0.9119], ["O", 0.7713, 0.1529, 0.8281], ["O", 0.2824, 0.3244, 0.5518], ["O", 0.0704, 0.0879, 0.7471], ["O", 0.3021, 0.7192, 0.7221], ["O", 0.0248, 0.0044, 0.9557], ["Si", 0.4834, 0.7075, 0.633], ["Si", 0.3197, 0.0449, 0.8187], ["O", 0.7289, 0.9317, 0.5641], ["Si", 0.022, 0.0163, 0.8556], ["O", 0.0173, 0.5796, 0.89], ["O", 0.9918, 0.0672, 0.5766], ["O", 0.8608, 0.7947, 0.8965], ["O", 0.8984, 0.6718, 0.6544], ["O", 0.7098, 0.9517, 0.8652], ["Si", 0.8628, 0.8782, 0.7763], ["Hf", 0.8345, 0.524, 0.6783], ["O", 0.6774, 0.1582, 0.5593], ["Hf", 0.0467, 0.5723, 0.5474], ["O", 0.4702, 0.7015, 0.8803], ["O", 0.2892, 0.9251, 0.9137], ["O", 0.9719, 0.2731, 0.7921], ["O", 0.0777, 0.6019, 0.4873], ["O", 0.6441, 0.742, 0.9087], ["Hf", 0.0221, 0.7644, 0.6327], ["Hf", 0.5233, 0.168, 0.565], ["O", 0.0475, 0.847, 0.5145], ["O", 0.1459, 0.2029, 0.519], ["O", 0.913, 0.0237, 0.8785], ["O", 0.4322, 0.0429, 0.6679], ["O", 0.1695, 0.3628, 0.7751], ["Hf", 0.1259, 0.3368, 0.5627], ["O", 0.5892, 0.6626, 0.6549], ["O", 0.6243, 0.9849, 0.7219], ["Hf", 0.1121, 0.5652, 0.7048], ["O", 0.9652, 0.8645, 0.6786], ["Hf", 0.6582, 0.6002, 0.6009], ["Hf", 0.7669, 0.3715, 0.9045], ["O", 0.6421, 0.4974, 0.5605], ["O", 0.5695, 0.7654, 0.7505], ["O", 0.755, 0.6431, 0.7047]]}, "definitions": "The barrier for holes is the channel's valence edge less the insulator's, and that for electrons is the insulator's conduction edge less the channel's. By our own rule, the glass's valence edge passes over one filled level for every 20 anions, which in oxides usually puts it 0.2 to 0.7 eV under the highest, and with nitrogen can put it further. Its conduction edge passes over up to as many empty levels that are spread over fewer than ten atoms.", "notes_on_the_results": {"caveats": ["The channel has next to no gap in this calculation, and any that the real one has would lower the barrier for electrons."]}, "run_times": ["r²SCAN and HSE06 on the channel's crystal in our DFT code (8 atoms): 296 s on 16 vCPUs (Intel Xeon).", "melt, quench and vibrations of the glass with PET-MAD, 6 runs (102 atoms): 1,969 to 2,621 s each on 4 vCPUs (AMD EPYC).", "r²SCAN relaxation of the glass in our DFT code, 6 runs (102 atoms): 174 to 953 s each on 16 vCPUs (AMD EPYC, Intel Xeon).", "levels of the glass in our DFT code, once with HSE06 and twice with dielectric-dependent PBE0, 6 runs (102 atoms): 341 to 704 s each on 16 vCPUs (AMD EPYC, Intel Xeon).", "melt and quench of the insulator on the channel with PET-MAD, 10 runs (271 atoms): 884 to 1,641 s each on 16 vCPUs (AMD EPYC, Intel Xeon).", "r²SCAN relaxation of the stack in our DFT code, 10 runs (271 atoms): 520 to 1,598 s each on 16 vCPUs (AMD EPYC, Intel Xeon)."]}